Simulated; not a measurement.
{"formula": "ZrIr2Zn", "space_group": "P4/mmm", "property": "plasma frequency and Fermi velocity", "method": {"name": "r²SCAN", "program": "The DFT code and BoltzTraP2 26.3.1", "known_error": "In our tests on 28 metals, its plasma frequencies missed the measured ones by 13% in the median and were mostly too high, most of all in the magnets Fe and FeSn, at 1.7 and 2.6 times the measured."}, "notes": ["The sums over the Fermi surface are at 300 K, without spin–orbit coupling. The plasma frequency is Drude's, unscreened. All electrons are taken to have one mean free path λ, which isn't calculated. Correlations that make electrons heavier are left out."], "caution": "Some of these results are doubtful; see the notes after them.", "values": {"plasma_frequency_eV": 3.55, "rms_fermi_velocity_1e5_m_per_s": 4.24, "resistivity_times_mean_free_path_1e-16_ohm_m2": 18.9, "lowest_plasma_frequency_eV": 1.02, "highest_plasma_frequency_eV": 4.29, "resistivity_times_mean_free_path_along_best_axis_1e-16_ohm_m2": 13.2, "resistivity_times_mean_free_path_along_worst_axis_1e-16_ohm_m2": 154}, "structure": {"cell": {"a": 3.243, "c": 5.97}, "sites": [["Zr", "1a", 0, 0, 0], ["Ir", "2h", 0.5, 0.5, 0.2634], ["Zn", "1b", 0, 0, 0.5]], "relaxed_in": "r²SCAN", "starting_structure": "a calculated one from the Open Quantum Materials Database"}, "ground_state": {"method": "r²SCAN", "program": "dft", "energy_above_hull_meV_per_atom": 37, "magnetic_order": "none"}, "notes_on_the_results": {"notes": ["The plasma frequency is 4.29 eV in the ab plane and 1.02 along c, with a root mean square of 3.55. On their own k-mesh, these sums have 0.42 states per eV and atom at the Fermi level.", "The resistivity times λ is 13.2 × 10⁻¹⁶ Ω m² in the ab plane and 154 along c, with a harmonic mean of 18.9.", "A check of the slopes at some points suggests that the interpolation makes the plasma frequency about 4% too low.", "The remaining notes are on the crystal's structure and ground state.", "The crystal lies 37 meV per atom above another structure of this formula, one from the Materials Project in space group Fm-3m."]}, "run_times": {"this_property": ["r²SCAN single point with band energies, 8 runs (4 atoms, 720 k-points): from 11 s (bands at 126 k-points) to 19 s (bands at 720 k-points) on 4 vCPUs (Intel Xeon), summing to 1.9 min.", "r²SCAN single point with band energies, 9 runs (4 atoms, 720 k-points): from 5 s (bands at 2,247 k-points) to 12 s (bands at 2,505 k-points) on 16 vCPUs, summing to 74 s.", "BoltzTraP2, band interpolation and Boltzmann transport, 4 runs (4 atoms, 6 bands): from 9 s (126 irreducible k-points) to 22 s (1,848 irreducible k-points) on 4 vCPUs (Intel Xeon), summing to 53 s.", "BoltzTraP2, band interpolation and Boltzmann transport, 2 runs (4 atoms, 6 bands): 2.0 min (5,010 irreducible k-points) and 14 min (13,485 irreducible k-points) on 32 vCPUs (Intel Xeon).", "Together these used 9.3 vCPU-hours."]}}